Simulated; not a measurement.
{"formula": "CaYGa3", "space_group": "Cmcm", "property": "plasma frequency and Fermi velocity", "method": {"name": "r²SCAN", "program": "The DFT code and BoltzTraP2 26.3.1", "known_error": "In our tests on 28 metals, its plasma frequencies missed the measured ones by 13% in the median and were mostly too high, most of all in the magnets Fe and FeSn, at 1.7 and 2.6 times the measured."}, "notes": ["BoltzTraP2 interpolated the bands from 422 irreducible k-points. The sums over the Fermi surface are at 300 K, without spin–orbit coupling. The plasma frequency is Drude's, unscreened. All electrons are taken to have one mean free path λ, which isn't calculated. Correlations that make electrons heavier are left out."], "structure": {"cell": {"a": 4.205, "b": 25.966, "c": 4.185}, "sites": [["Ca", "4c", 0, 0.2034, 0.25], ["Y", "4c", 0, 0.9302, 0.25], ["Ga", "4c", 0, 0.3316, 0.25], ["Ga", "4c", 0, 0.5235, 0.25], ["Ga", "4c", 0, 0.6166, 0.25]], "relaxed_in": "r²SCAN", "starting_structure": "a calculated one from the Alexandria database"}, "values": {"plasma_frequency_eV": 3.4, "rms_fermi_velocity_1e5_m_per_s": 4.96, "resistivity_times_mean_free_path_1e-16_ohm_m2": 22.3, "lowest_plasma_frequency_eV": 1.89, "highest_plasma_frequency_eV": 4.01, "resistivity_times_mean_free_path_along_best_axis_1e-16_ohm_m2": 16.7, "resistivity_times_mean_free_path_along_worst_axis_1e-16_ohm_m2": 63.3}, "ground_state": {"method": "r²SCAN", "program": "dft", "energy_above_hull_meV_per_atom": 2, "magnetic_order": "none"}, "notes_on_the_results": {"notes": ["The plasma frequency is 4.01 eV along c, 3.88 along a and 1.89 along b, with a root mean square of 3.40. On their own k-mesh, these sums have 0.41 states per eV and atom at the Fermi level.", "The resistivity times λ is 16.7 × 10⁻¹⁶ Ω m² along c, 17.1 along a and 63.3 along b, with a harmonic mean of 22.3."]}, "run_times": {"this_property": ["r²SCAN single point with band energies, 5 runs (10 atoms, 196 k-points): from 10 s (bands at 75 k-points) to 37 s (bands at 422 k-points) on 16 vCPUs (AMD EPYC), summing to 1.9 min.", "BoltzTraP2, band interpolation and Boltzmann transport, 3 runs (10 atoms, 6 bands): from 3 s (179 irreducible k-points) to 4 s (422 irreducible k-points) on 4 vCPUs (Intel Xeon), summing to 11 s.", "Together these used 31 vCPU-minutes."]}}